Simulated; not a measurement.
{"material": "amorphous SiO₂/largely crystalline HfO₂ with an oxide layer of 50% Ge and 50% Rb, at 3.6×10¹⁴ cations/cm²", "family": "thinner and thicker dipole layers between amorphous silica and largely crystalline hafnia", "design": {"dopant": "Rb", "codopant": "Ge", "share": 50, "cations": 4}, "added_cations_1e14_per_cm2": {"Ge": 1.81, "Rb": 1.81}, "method": "Learned potentials made this structure. NEP89 quenched the two films, and PET-MAD relaxed them, and then, with every mass set to 25 u, melted the middle of the stack at 5000 K, held it at 3200 K for 4.5 ps, cooled it to 1400 K in 9 ps and then to 100 K, and relaxed it. r²SCAN at 500 eV (PAW, Γ point, dipole correction) then relaxed it for up to 12 steps, towards 0.12 eV/Å. Atoms tagged 0 stayed where the potentials put them, and those tagged 2 moved as one body. The undoped stacks' and crystalline oxides' values were calculated beforehand in the DFT code, with the same PAW files. A threshold shift is the vacuum step of a blank, which is the same stack with a layer of HfO₂, less this stack's. The blank's layer has as many cations as this one. What HSE06 adds to the blank is taken from a blank with eight. No cell was tested for whether bonds still join the silica to the hafnia.", "check_against_measurements": "At this dose the method failed its check. With La, Al and Y, mean shifts from the blank were 0.165 V off, where predicting no shift gives 0.166, though the three came out in the measured order. From the stack with no layer, which wasn't the check's zero, they were 0.05 V off. The measured values were interpolated or scaled from other doses, and the other elements and quantities are unchecked at this one. No measured shift was compared for Ge. No measured shift was compared for Rb.", "limits": "There is no silicon channel, gate metal or fixed charge, and the layer was put at the interface by hand. The potentials have no explicit long-range electrostatics. PET-MAD's energies favour large dipoles more than r²SCAN's do, so it probably exaggerates differences between layers. The slab's free faces can set its gap. The melt's height is fixed by an assumed volume for each oxide, which the added thickness mostly repeats.", "note": "This is one small glass. Its step scatters from glass to glass by 0.6 to 1.2 V, depending on the layer, so only the mean of many is a prediction. A state's shares are as the DFT code divides it among the atoms, and another division would give other shares.", "zero_of_the_shifts": "The blank only adds HfO₂ to HfO₂, which should shift nothing, yet its vacuum step lies 0.21 ± 0.05 V from that of the stack with no layer, for an unknown cause. So the zero of these shifts is unsure by about that much, and those from the blank were mostly more negative than the measured ones.", "threshold_shift_of_all_cells_V": {"mean": -0.811, "standard_error": 0.086, "cells": 125, "mean_from_the_stack_with_no_layer": -0.596}, "r2SCAN": {"vacuum_step_hafnia_less_silica_eV": 1.334, "slab_gap_eV": 2.811, "highest_filled_state_shares": {"O": 0.94, "Si": 0.0, "Hf": 0.06, "Ge": 0.0, "Rb": 0.0}, "lowest_empty_state_shares": {"O": 0.66, "Si": 0.25, "Hf": 0.0, "Ge": 0.0, "Rb": 0.08}, "threshold_shift_V": -2.019, "largest_force_left_eV_per_angstrom": 0.049, "dopants": {"Ge": {"effective_coordination_number": 3.96, "oxygen_bond_angstrom": 1.769, "share_of_its_oxygens_on_Si": 0.14, "share_of_its_oxygens_on_Hf": 0.71}, "Rb": {"effective_coordination_number": 6.17, "oxygen_bond_angstrom": 3.043, "share_of_its_oxygens_on_Si": 1.0, "share_of_its_oxygens_on_Hf": 0.0}}, "Si_O_Si_bridges": 45, "oxygens_on_one_Si": 6, "O_O_bonds": 0}, "structure_from_the_learned_potentials": {"cell_angstrom": [10.5, 10.5, 28.0], "elements": "O O O Si O Si Si Si O O O O O O Si O Si Si O O O O O O Si O Si O O Si Si Si O Si O O O Si Si O O O O O O O O Si O O O Si O Si O O O O O O Si O Si O Si O Si O Si O Si O O O O O O O Hf O O O O O O Hf Hf Hf O Hf O Hf O O Hf O O O O O O O O O O Hf O O Hf O O O O Hf O Hf Hf O O O O Hf O Hf O O Hf O O O Hf Hf O O Hf Hf Hf Hf O Hf Hf O O Hf O O Ge Rb Rb O Ge O O", "tags": "101000111111111001111000110001010101111100111011101011100000001001110000112112112122122211111222121211211222112211112222212112211111212222212221111111111", "positions_angstrom": [[5.478, 7.873, 11.433], [4.009, 0.845, 5.806], [0.732, 1.559, 14.195], [4.506, 9.771, 5.921], [3.148, 3.468, 6.274], [2.521, 4.906, 6.87], [3.21, 5.009, 9.877], [9.498, 2.895, 9.226], [5.752, 0.088, 14.659], [9.981, 6.124, 10.686], [9.746, 3.493, 15.261], [9.807, 9.431, 12.745], [2.143, 5.953, 10.606], [8.329, 7.384, 12.293], [4.902, 0.914, 13.611], [4.399, 2.02, 8.166], [7.486, 9.611, 6.112], [1.446, 2.748, 10.948], [3.341, 1.16, 13.914], [1.825, 1.402, 11.77], [7.321, 9.749, 12.008], [7.993, 0.663, 5.971], [10.472, 0.589, 6.356], [8.596, 8.468, 5.698], [5.835, 9.482, 11.411], [7.225, 5.995, 10.435], [9.773, 7.464, 6.254], [3.448, 8.718, 5.21], [9.188, 4.302, 8.384], [1.857, 0.81, 13.342], [3.411, 1.947, 6.869], [8.528, 6.053, 11.426], [0.634, 7.739, 5.365], [9.713, 2.051, 14.561], [2.069, 1.305, 7.527], [1.692, 9.7, 13.467], [0.926, 7.322, 12.618], [8.667, 8.883, 11.778], [0.902, 6.857, 11.079], [8.668, 2.922, 10.602], [2.666, 6.396, 6.162], [0.243, 10.16, 8.751], [8.998, 8.82, 10.169], [2.815, 3.531, 10.467], [8.941, 2.234, 13.108], [9.349, 5.873, 6.181], [5.822, 9.873, 9.835], [0.484, 8.6, 13.598], [1.007, 8.123, 10.08], [8.902, 1.745, 8.25], [4.926, 0.086, 12.168], [9.834, 4.478, 6.895], [4.704, 5.449, 10.383], [9.303, 3.375, 12.066], [0.553, 2.598, 9.57], [1.863, 9.152, 7.05], [10.144, 7.732, 7.831], [6.03, 9.548, 5.34], [9.42, 3.087, 6.09], [0.948, 4.583, 7.044], [9.185, 1.55, 6.649], [3.348, 5.159, 8.227], [5.757, 6.692, 10.322], [7.209, 9.273, 7.675], [2.166, 7.961, 5.936], [5.634, 2.406, 13.553], [10.3, 8.678, 9.177], [8.563, 4.767, 12.374], [1.078, 0.036, 7.411], [4.611, 9.432, 7.519], [5.838, 8.989, 8.473], [5.655, 7.423, 8.862], [0.418, 3.603, 11.896], [3.395, 9.69, 17.014], [1.703, 4.257, 22.738], [7.14, 7.806, 15.032], [8.374, 0.612, 18.956], [4.142, 0.748, 22.788], [9.881, 0.702, 17.555], [6.119, 2.772, 16.631], [1.738, 2.51, 20.781], [8.94, 0.787, 15.281], [1.702, 0.757, 22.734], [6.955, 7.751, 22.738], [0.59, 0.824, 19.173], [5.58, 4.251, 21.264], [0.331, 4.254, 21.262], [8.248, 6.0, 22.362], [0.556, 4.158, 19.091], [7.28, 2.497, 18.673], [8.732, 2.402, 17.352], [1.81, 6.076, 18.719], [6.962, 4.794, 14.533], [4.145, 4.25, 22.788], [5.579, 0.749, 21.266], [9.392, 0.753, 22.79], [3.058, 7.545, 18.583], [1.74, 9.502, 20.78], [6.016, 5.864, 16.993], [9.395, 4.252, 22.788], [0.66, 9.528, 17.234], [8.489, 7.62, 18.599], [9.711, 2.505, 20.972], [8.631, 6.002, 16.581], [10.455, 8.115, 15.017], [8.246, 9.5, 22.364], [9.716, 9.505, 20.974], [4.463, 2.5, 20.975], [7.303, 9.345, 18.7], [3.597, 2.407, 17.256], [6.99, 6.002, 20.779], [9.714, 6.002, 20.969], [0.534, 7.746, 19.071], [4.598, 4.196, 17.371], [6.008, 7.766, 19.186], [9.893, 4.111, 17.235], [8.245, 2.502, 22.365], [4.464, 9.499, 20.972], [6.991, 9.496, 20.781], [6.954, 4.254, 22.735], [1.704, 7.751, 22.732], [4.517, 0.634, 17.509], [1.74, 5.999, 20.776], [10.064, 7.769, 17.105], [3.034, 4.465, 18.532], [4.465, 6.0, 20.972], [0.328, 0.755, 21.265], [4.368, 4.333, 15.369], [3.129, 0.684, 19.026], [5.823, 4.143, 19.06], [2.169, 9.355, 18.578], [2.003, 2.453, 18.662], [9.396, 7.75, 22.785], [5.835, 0.903, 19.09], [0.331, 7.751, 21.26], [5.583, 7.749, 21.265], [2.995, 5.999, 22.36], [2.994, 2.501, 22.363], [4.144, 7.749, 22.789], [7.212, 6.078, 18.694], [2.996, 9.498, 22.362], [6.988, 2.5, 20.782], [6.951, 0.75, 22.735], [7.409, 9.753, 15.436], [6.255, 9.915, 17.047], [8.354, 4.382, 18.693], [5.825, 3.504, 14.941], [6.06, 4.06, 7.242], [5.606, 2.337, 10.472], [0.709, 2.372, 17.157], [7.161, 6.164, 15.627], [8.682, 9.418, 16.998], [0.605, 5.951, 17.092]]}, "structure_after_r2SCAN": {"cell_angstrom": [10.5, 10.5, 28.0], "elements": "O O O Si O Si Si Si O O O O O O Si O Si Si O O O O O O Si O Si O O Si Si Si O Si O O O Si Si O O O O O O O O Si O O O Si O Si O O O O O O Si O Si O Si O Si O Si O Si O O O O O O O Hf O O O O O O Hf Hf Hf O Hf O Hf O O Hf O O O O O O O O O O Hf O O Hf O O O O Hf O Hf Hf O O O O Hf O Hf O O Hf O O O Hf Hf O O Hf Hf Hf Hf O Hf Hf O O Hf O O Ge Rb Rb O Ge O O", "tags": "101000111111111001111000110001010101111100111011101011100000001001110000112112112122122211111222121211211222112211112222212112211111212222212221111111111", "positions_angstrom": [[5.484, 7.827, 11.424], [4.009, 0.845, 5.806], [0.695, 1.421, 14.096], [4.506, 9.771, 5.921], [3.148, 3.468, 6.274], [2.521, 4.906, 6.87], [3.208, 4.976, 9.875], [9.503, 2.893, 9.225], [5.724, -0.022, 14.613], [9.959, 6.086, 10.603], [9.723, 3.349, 15.158], [9.836, 9.378, 12.657], [2.121, 5.926, 10.537], [8.323, 7.351, 12.227], [4.876, 0.818, 13.582], [4.399, 2.02, 8.166], [7.486, 9.611, 6.112], [1.45, 2.699, 10.932], [3.316, 1.076, 13.881], [1.839, 1.333, 11.706], [7.311, 9.713, 11.996], [7.993, 0.663, 5.971], [10.472, 0.589, 6.356], [8.596, 8.468, 5.698], [5.826, 9.435, 11.404], [7.218, 5.938, 10.398], [9.773, 7.464, 6.254], [3.448, 8.718, 5.21], [9.188, 4.302, 8.384], [1.855, 0.71, 13.276], [3.411, 1.947, 6.869], [8.529, 6.008, 11.389], [0.634, 7.739, 5.365], [9.678, 1.905, 14.477], [2.069, 1.305, 7.527], [1.718, 9.595, 13.368], [0.91, 7.23, 12.562], [8.656, 8.854, 11.738], [0.878, 6.81, 11.024], [8.66, 2.929, 10.58], [2.666, 6.396, 6.162], [0.243, 10.16, 8.751], [8.959, 8.814, 10.12], [2.815, 3.5, 10.454], [8.919, 2.135, 13.014], [9.349, 5.873, 6.181], [5.826, 9.856, 9.832], [0.488, 8.52, 13.526], [0.985, 8.109, 10.066], [8.902, 1.745, 8.25], [4.873, -0.001, 12.134], [9.834, 4.478, 6.895], [4.705, 5.42, 10.357], [9.308, 3.336, 12.059], [0.557, 2.584, 9.543], [1.863, 9.152, 7.05], [10.144, 7.732, 7.831], [6.03, 9.548, 5.34], [9.42, 3.087, 6.09], [0.948, 4.583, 7.044], [9.185, 1.55, 6.649], [3.348, 5.159, 8.227], [5.761, 6.663, 10.313], [7.209, 9.273, 7.675], [2.166, 7.961, 5.936], [5.612, 2.291, 13.449], [10.284, 8.681, 9.176], [8.604, 4.746, 12.361], [1.078, 0.036, 7.411], [4.611, 9.432, 7.519], [5.838, 8.989, 8.473], [5.655, 7.423, 8.862], [0.423, 3.55, 11.876], [3.381, 9.534, 16.87], [1.762, 4.058, 22.624], [7.12, 7.662, 14.903], [8.424, 0.416, 18.854], [4.2, 0.549, 22.674], [9.915, 0.516, 17.458], [6.163, 2.628, 16.473], [1.797, 2.311, 20.667], [8.911, 0.63, 15.154], [1.76, 0.558, 22.62], [7.013, 7.552, 22.624], [0.649, 0.628, 19.045], [5.638, 4.052, 21.15], [0.39, 4.054, 21.148], [8.306, 5.801, 22.248], [0.599, 3.954, 18.968], [7.319, 2.308, 18.574], [8.764, 2.214, 17.251], [1.847, 5.892, 18.609], [6.918, 4.693, 14.373], [4.203, 4.051, 22.674], [5.638, 0.55, 21.151], [9.451, 0.554, 22.676], [3.084, 7.36, 18.441], [1.799, 9.302, 20.666], [6.044, 5.686, 16.874], [9.454, 4.053, 22.674], [0.667, 9.338, 17.125], [8.526, 7.434, 18.493], [9.77, 2.305, 20.858], [8.648, 5.861, 16.435], [10.432, 8.01, 14.912], [8.304, 9.3, 22.25], [9.774, 9.306, 20.86], [4.521, 2.3, 20.861], [7.333, 9.162, 18.601], [3.646, 2.225, 17.159], [7.048, 5.803, 20.665], [9.772, 5.803, 20.855], [0.57, 7.558, 18.954], [4.623, 4.025, 17.267], [6.052, 7.576, 19.062], [9.925, 3.933, 17.143], [8.303, 2.302, 22.251], [4.523, 9.3, 20.858], [7.049, 9.297, 20.667], [7.013, 4.055, 22.621], [1.762, 7.551, 22.618], [4.534, 0.439, 17.404], [1.799, 5.799, 20.662], [10.082, 7.582, 17.02], [3.064, 4.28, 18.419], [4.523, 5.8, 20.858], [0.387, 0.556, 21.151], [4.346, 4.181, 15.264], [3.183, 0.484, 18.924], [5.867, 3.948, 18.935], [2.193, 9.172, 18.46], [2.041, 2.265, 18.545], [9.454, 7.551, 22.67], [5.89, 0.71, 18.969], [0.39, 7.552, 21.146], [5.641, 7.55, 21.151], [3.054, 5.8, 22.246], [3.053, 2.302, 22.249], [4.203, 7.55, 22.674], [7.243, 5.899, 18.585], [3.054, 9.299, 22.248], [7.046, 2.301, 20.668], [7.01, 0.551, 22.621], [7.399, 9.589, 15.359], [6.258, 9.711, 16.954], [8.397, 4.213, 18.563], [5.824, 3.388, 14.84], [6.077, 4.119, 7.441], [5.603, 2.29, 10.531], [0.745, 2.184, 17.032], [7.168, 6.023, 15.508], [8.686, 9.239, 16.876], [0.617, 5.77, 16.986]]}, "run_times": ["melt and quench of 2 cells with the learned potential PET-MAD, 64 runs (153 atoms): 1,929 to 5,661 s each on 4 vCPUs (AMD EPYC, Intel Xeon).", "r²SCAN relaxation, 128 runs (153 atoms): 96 to 841 s each on 16 vCPUs (AMD EPYC, Intel Xeon).", "HSE06 single point, 4 runs (153 atoms): 446 to 728 s each on 16 vCPUs (AMD EPYC, Intel Xeon)."]}